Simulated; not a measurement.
{"formula": "Sc13Ni6In", "space_group": "R-3m", "property": "electric field gradients and quadrupole couplings", "method": {"name": "r²SCAN", "program": "our DFT code", "known_error": "In our tests on 74 crystals, 83 quadrupole couplings of various elements lay typically 10% from the measured ones, and within 25% four times in five, though small ones can be far off."}, "notes": ["The gradients are for atoms at rest. Vzz is the tensor's principal value of largest size. A coupling is the size of eQVzz/h, for the isotope's tabulated quadrupole moment Q (Stone, IAEA, INDC(NDS)-0833, 2021). A site's number counts its element's sites in the structure's order.", "Spin–orbit coupling is left out, which can move the gradients at and beside In. In our tests it moved some heavy elements' by next to nothing, and Bi's in Bi₂Se₃ by over half.", "The gradient at Ni is less sure than the known error says. In our repeats of gradients over 0.3 × 10²¹ V/m² that passed our other checks, our DFT code's and VASP's sizes differed by over a quarter at 17 of 48 sites of Ni and 12 of 44 of Ir, against 4% of all others."], "caution": "Some of these results are doubtful; see the notes after them.", "values": {"sites": {"Sc1": {"Vzz_1e21_V_per_m2": -0.09, "asymmetry": 0.0, "isotope": "45Sc", "quadrupole_coupling_size_MHz": 0.468, "highest_NQR_line_MHz": 0.1}, "Sc2": {"Vzz_1e21_V_per_m2": -3.16, "asymmetry": 0.59, "isotope": "45Sc", "quadrupole_coupling_size_MHz": 16.8, "highest_NQR_line_MHz": 3.47}, "Sc3": {"Vzz_1e21_V_per_m2": 1.07, "asymmetry": 0.43, "isotope": "45Sc", "quadrupole_coupling_size_MHz": 5.71, "highest_NQR_line_MHz": 1.2}, "Ni": {"Vzz_1e21_V_per_m2": 5.38, "asymmetry": 0.08, "isotope": "61Ni", "quadrupole_coupling_size_MHz": 21.1, "highest_NQR_line_MHz": 10.6}, "In": {"Vzz_1e21_V_per_m2": -1.08, "asymmetry": 0.0, "Vzz_axis": "along c", "isotope": "115In", "quadrupole_coupling_size_MHz": 20.1, "highest_NQR_line_MHz": 3.36}}}, "structure": {"cell": {"a": 8.703, "c": 17.566}, "sites": [["Sc", "3a", 0, 0, 0], ["Sc", "18h", 0.126, 0.874, 0.2066], ["Sc", "18h", 0.1276, 0.8724, 0.6416], ["Ni", "18h", 0.1251, 0.8749, 0.8978], ["In", "3b", 0, 0, 0.5]], "relaxed_in": "r²SCAN", "starting_structure": "a guess, made by putting other elements into another crystal's structure, and relaxing or resizing it with learned potentials"}, "ground_state": {"method": "r²SCAN", "program": "our DFT code", "energy_above_hull_meV_per_atom": 0, "magnetic_order": "none"}, "notes_on_the_results": {"notes": ["By Löwdin's projections, In's p orbital along the axis of Vzz holds 1.08 electrons, and the two across it 1.07 each on average. These counts move charge from anions to cations, so they compare only between sites with like neighbours, and to about 0.03 electron. In our tests an imbalance of under 0.2 electron followed the gradient poorly.", "At Sc1, Sc2, Sc3 and Ni, a coarser mesh of k-points may change the gradient by up to a quarter, or by 0.04 × 10²¹ V/m² where it is small."]}, "run_times": {"this_property": ["Our DFT code, r²SCAN single point with electric field gradients, 2 runs (20 atoms): 26 s (7×7×7 k-mesh) and 61 s (676 k-points) on 16 vCPUs (Intel Xeon).", "Our DFT code, r²SCAN single point (20 atoms, 7×7×7 k-mesh): 47 s on 16 vCPUs (Intel Xeon).", "Together these used 36 vCPU-minutes."]}}